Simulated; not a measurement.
{"material": "amorphous Si₈₈Al₁₂ oxide", "family": "silicate glasses and oxynitrides", "design": {"base": "Si", "second": "Al", "second_percent": 12, "third": null, "third_percent": 0, "fourth": null, "fourth_percent": 0, "nitrogen": 0}, "nominal_atomic_percent": {"Al": 4.08, "O": 65.99, "Si": 29.93}, "method": "One cell of this glass, which learned potentials quenched from the melt and DFT then relaxed. One cell's values scatter about the glass's. Springs kept the hot anions from pairing. So fast a quench leaves more disorder than a real glass has, and the composition may really crystallise or unmix. VASP then calculated the cells in r²SCAN+rVV10 at one k-point, without spin. A cell counts as relaxed if no force is over 0.15 eV/Å. A learned potential proposes how the ions follow a strain or a field, and directions in which it slides are pinned. That can leave one cell's modulus a fifth too high. The moduli are Voigt's averages, an upper bound. Neighbours are counted within 1.32 times the cation's usual distance to its three nearest anions, and their means are over the cations. The mean bond length averages each kind of bond's median. The formation energy is from the elements' crystals and molecules, whose runs had their own cutoff and k-meshes, with no correction. The electrons' responses are plain r²SCAN's. The spectrum is of independent electrons on a finer mesh, with the empty bands raised by HSE06's shift. Tauc's line is fitted where α is 30,000 to 200,000 per cm, and no gap is given where it ends well below the cells' lowest transitions. The index is at 633 nm, from ε∞ in a finite field, with that spectrum's dispersion.", "check_against_measurements": {"summary": "Against measurements on dense films and bulk glasses of oxides and oxynitrides, this method's mean error, and its root-mean-square error in a change, were: density 1% low and 5% (45 cases); Young's modulus 18% low and 21% (29 cases); index 1% high and 3% (34 cases); dielectric constant κ 3% low and 37% (76 cases); Tauc gap 13% low and 23% (31 cases, and 1 with no value). Over amorphous materials of all sorts, they were 1% high and 2% for 50 bond lengths, and 1% high and 13% for 53 coordination numbers. No formation energy or thermal conductivity was compared.", "properties": {"density": {"bar": "met", "least_change_taken_as_resolved": "12%"}, "Young's modulus": {"bar": "missed, with an error in a change of 21% (23% among films), against a bar of 11% and 64% for predicting no change", "least_change_taken_as_resolved": "26%"}, "refractive index": {"bar": "missed, with an error in a change of 4.1% among films, against a bar of 3.5% and 19% for predicting no change", "least_change_taken_as_resolved": "7%"}, "dielectric constant κ": {"bar": "missed, with an error in a change of 37% (45% among films), against a bar of 15% and 90% for predicting no change", "least_change_taken_as_resolved": "57%"}, "Tauc gap": {"bar": "missed, with an error in a change of 23%, against a bar of 9% and 39% for predicting no change", "least_change_taken_as_resolved": "26%"}, "mean bond length": {"bar": "missed, with an error in a change of 2.7% among films, against a bar of 2% and 22% for predicting no change", "least_change_taken_as_resolved": "4%"}, "mean coordination number": {"bar": "missed, with an error in a change of 13% (15% among films), against a bar of 10% and 69% for predicting no change", "least_change_taken_as_resolved": "17%"}}}, "atoms_in_the_cell": {"Al": 4, "O": 66, "Si": 30}, "density_g_per_cm3": 2.519, "youngs_modulus_gpa": 88.618, "mean_coordination": 4.0, "mean_bond_length_angstrom": 1.632, "formation_energy_ev_per_atom": -2.96, "bulk_modulus_gpa": 46.082, "shear_modulus_gpa": 37.566, "failures": [], "structure_from_the_learned_potential": {"cubic_cell_side_angstrom": 11.047, "positions_angstrom": {"Al": [[4.476, 3.961, 10.305], [0.421, 3.468, 4.516], [4.429, 1.483, 2.696], [9.244, 9.479, 9.742]], "O": [[10.658, 10.078, 10.586], [6.975, 3.739, 4.206], [0.808, 4.366, 8.17], [0.685, 2.711, 6.049], [5.627, 3.831, 0.479], [6.466, 1.448, 10.674], [3.894, 11.03, 3.344], [4.631, 9.828, 0.339], [7.306, 8.301, 4.616], [3.149, 8.597, 6.809], [10.145, 6.116, 7.275], [2.274, 9.125, 4.459], [8.349, 10.982, 9.406], [3.319, 5.181, 10.478], [9.838, 8.469, 5.677], [7.184, 2.126, 8.253], [6.038, 9.61, 2.665], [3.225, 11.031, 9.352], [4.45, 6.474, 7.689], [8.565, 4.026, 9.533], [0.817, 9.871, 6.604], [5.757, 3.563, 6.386], [7.775, 5.859, 0.282], [1.776, 6.814, 8.088], [5.987, 1.816, 2.116], [1.729, 4.473, 4.134], [10.07, 4.824, 0.565], [9.803, 3.979, 4.52], [8.509, 4.075, 6.967], [3.622, 2.47, 10.171], [4.917, 1.811, 4.608], [1.523, 3.57, 0.69], [7.91, 10.746, 4.211], [9.384, 10.83, 6.541], [5.526, 4.289, 8.757], [3.764, 8.475, 9.28], [8.028, 8.387, 10.424], [9.938, 8.919, 8.256], [4.528, 1.855, 7.925], [3.016, 2.307, 2.295], [10.129, 2.353, 8.163], [10.3, 7.511, 0.931], [1.262, 0.825, 0.87], [5.578, 10.26, 5.216], [3.15, 0.021, 5.936], [3.249, 5.13, 2.066], [1.13, 7.471, 2.902], [8.696, 2.287, 3.021], [8.548, 6.226, 5.283], [6.012, 6.741, 9.722], [0.389, 2.393, 2.828], [7.229, 6.153, 7.522], [3.677, 8.345, 2.288], [3.222, 6.644, 4.208], [5.737, 10.506, 9.1], [5.992, 7.666, 1.029], [8.032, 3.198, 0.844], [10.273, 0.616, 4.191], [9.846, 0.69, 1.432], [4.41, 4.323, 4.245], [10.771, 6.375, 9.654], [1.777, 1.916, 8.299], [1.323, 6.148, 0.646], [9.542, 7.829, 3.266], [8.353, 1.925, 5.534], [0.196, 9.692, 2.077]], "Si": [[7.032, 7.237, 10.903], [1.599, 2.246, 1.598], [10.827, 8.148, 2.326], [6.684, 9.706, 4.14], [3.21, 1.551, 8.948], [0.603, 2.831, 7.632], [8.821, 7.713, 4.696], [5.055, 8.855, 1.598], [8.705, 3.09, 8.232], [6.538, 2.574, 0.827], [8.649, 5.696, 6.797], [4.341, 0.19, 4.86], [6.911, 0.503, 9.485], [2.598, 7.925, 3.433], [4.327, 9.921, 9.787], [5.725, 2.904, 7.813], [10.287, 9.498, 6.836], [5.848, 5.994, 8.342], [0.397, 5.935, 8.267], [3.107, 5.113, 3.674], [10.852, 6.201, 0.193], [3.242, 7.553, 8.019], [8.464, 3.114, 4.392], [8.966, 0.467, 5.164], [8.576, 4.485, 0.064], [0.011, 10.785, 0.877], [5.529, 3.362, 4.81], [2.28, 9.66, 5.975], [2.387, 4.972, 0.715], [10.028, 1.449, 2.814]]}}, "structure_relaxed_by_dft": {"cubic_cell_side_angstrom": 10.977, "positions_angstrom": {"Al": [[4.479, 3.934, 10.268], [0.447, 3.424, 4.471], [4.419, 1.459, 2.686], [9.18, 9.407, 9.704]], "O": [[10.643, 10.002, 10.465], [6.952, 3.737, 4.156], [0.803, 4.309, 8.102], [0.686, 2.634, 5.988], [5.588, 3.792, 0.55], [6.387, 1.447, 10.575], [3.825, 10.976, 3.365], [4.613, 9.768, 0.344], [7.21, 8.254, 4.665], [3.139, 8.553, 6.764], [10.104, 6.063, 7.164], [2.185, 9.11, 4.453], [8.325, 10.929, 9.374], [3.353, 5.188, 10.395], [9.785, 8.398, 5.616], [7.143, 2.074, 8.19], [5.946, 9.533, 2.691], [3.208, 10.939, 9.298], [4.433, 6.408, 7.619], [8.514, 4.002, 9.46], [0.782, 9.797, 6.642], [5.74, 3.573, 6.356], [7.73, 5.806, 0.309], [1.769, 6.752, 8.025], [5.994, 1.726, 2.12], [1.747, 4.443, 4.121], [10.035, 4.787, 0.578], [9.772, 3.965, 4.481], [8.46, 4.026, 6.906], [3.613, 2.455, 10.11], [4.876, 1.835, 4.592], [1.533, 3.603, 0.677], [7.836, 10.68, 4.167], [9.283, 10.74, 6.509], [5.525, 4.25, 8.728], [3.757, 8.39, 9.23], [7.958, 8.362, 10.432], [9.787, 8.792, 8.206], [4.494, 1.83, 7.852], [3.048, 2.333, 2.257], [10.068, 2.287, 8.116], [10.207, 7.476, 0.902], [1.302, 0.848, 0.815], [5.516, 10.234, 5.244], [3.078, 0.065, 5.952], [3.235, 5.183, 2.055], [1.054, 7.403, 2.923], [8.67, 2.26, 2.986], [8.483, 6.163, 5.193], [5.995, 6.703, 9.663], [0.424, 2.364, 2.802], [7.202, 6.115, 7.457], [3.574, 8.316, 2.268], [3.177, 6.651, 4.23], [5.718, 10.417, 9.013], [5.913, 7.579, 1.063], [8.008, 3.132, 0.82], [10.22, 0.572, 4.152], [9.816, 0.68, 1.38], [4.415, 4.36, 4.219], [10.657, 6.31, 9.56], [1.761, 1.87, 8.252], [1.337, 6.185, 0.583], [9.395, 7.865, 3.201], [8.301, 1.914, 5.49], [0.244, 9.637, 2.03]], "Si": [[6.978, 7.184, 10.877], [1.628, 2.263, 1.564], [10.72, 8.118, 2.298], [6.599, 9.653, 4.156], [3.194, 1.525, 8.894], [0.597, 2.772, 7.57], [8.728, 7.671, 4.652], [4.981, 8.784, 1.61], [8.658, 3.046, 8.176], [6.509, 2.525, 0.839], [8.603, 5.642, 6.712], [4.275, 0.23, 4.88], [6.878, 0.504, 9.4], [2.518, 7.904, 3.436], [4.319, 9.838, 9.722], [5.692, 2.878, 7.765], [10.181, 9.408, 6.812], [5.831, 5.951, 8.287], [0.392, 5.878, 8.187], [3.102, 5.129, 3.663], [10.782, 6.174, 0.169], [3.232, 7.489, 7.961], [8.432, 3.102, 4.348], [8.903, 0.45, 5.121], [8.541, 4.441, 0.068], [0.065, 10.723, 0.821], [5.511, 3.377, 4.779], [2.23, 9.621, 5.976], [2.399, 5.008, 0.691], [9.996, 1.416, 2.776]]}}, "run_times": ["melt and quench on the learned potential PET-MAD-S 1.6 (with VASP's single points, to correct its pressure), 6 runs (100 atoms): 4,462 to 6,325 s each on 4 vCPUs (AMD EPYC).", "r²SCAN+rVV10 relaxation in VASP, 6 runs (100 atoms): 237 to 662 s each on 16 vCPUs (AMD EPYC, Intel Xeon).", "r²SCAN response to a field in VASP, 4 runs (100 atoms): 795 to 1,413 s each on 16 vCPUs (AMD EPYC).", "r²SCAN+rVV10 force constants in VASP, 4 runs (100 atoms): 339 to 632 s each on 16 vCPUs (AMD EPYC, Intel Xeon).", "r²SCAN+rVV10 elastic constants in VASP, 6 runs (100 atoms): 612 to 1,342 s each on 16 vCPUs (AMD EPYC, Intel Xeon).", "HSE06 levels in VASP, 4 runs (100 atoms): 115 to 223 s each on 16 vCPUs (AMD EPYC).", "r²SCAN optical spectrum in VASP, 4 runs (100 atoms): 411 to 675 s each on 16 vCPUs (AMD EPYC).", "r²SCAN response to a field in VASP (again, by damped steps, as the Born charges had missed their sum rule), 3 runs (100 atoms): 1,485 to 2,352 s each on 16 vCPUs (AMD EPYC)."]}